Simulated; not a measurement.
{"material": "amorphous SiO₂/largely crystalline HfO₂ with an oxide layer of 75% Ce and 25% Ga", "family": "dipole layers between amorphous silica and largely crystalline hafnia", "design": {"dopant": "Ce", "codopant": "Ga", "share": 25}, "added_cations_1e14_per_cm2": {"Ce": 5.44, "Ga": 1.81}, "method": "Learned potentials made this structure. NEP89 quenched the two films, and PET-MAD relaxed them, and then, with every mass set to 25 u, melted the middle of the stack at 5000 K, held it at 3200 K for 4.5 ps, cooled it to 1400 K in 9 ps and then to 100 K, and relaxed it. r²SCAN at 500 eV (PAW, Γ point, dipole correction) then relaxed it for up to 12 steps, towards 0.12 eV/Å. Atoms tagged 0 stayed where the potentials put them, and those tagged 2 moved as one body. The undoped stacks' and crystalline oxides' values were calculated beforehand in the DFT code, with the same PAW files. A threshold shift is the vacuum step of a blank, which is the same stack with a layer of HfO₂, less this stack's.", "check_against_measurements": "This method missed its check: for six elements, differences between mean shifts were 0.32 V off, where 0.25 was allowed and predicting no change gives 0.44. That supports a large change's direction, and not its size. The other quantities are unchecked. No measured shift was compared for Ce. No measured shift was compared for Ga.", "limits": "There is no silicon channel, gate metal or fixed charge, and the layer was put at the interface by hand. The potentials have no explicit long-range electrostatics. PET-MAD's energies favour large dipoles more than r²SCAN's do, so it probably exaggerates differences between layers. The slab's free faces can set its gap. The melt's height is fixed by an assumed volume for each oxide, which the added thickness mostly repeats.", "note": "This is one small glass. Its step scatters from glass to glass by 0.6 to 1.2 V, depending on the layer, so only the mean of many is a prediction. A state's shares are as the DFT code divides it among the atoms, and another division would give other shares.", "zero_of_the_shifts": "The blank only adds HfO₂ to HfO₂, which should shift nothing, yet its vacuum step lies 0.26 ± 0.05 V from that of the stack with no layer, for an unknown cause. So the zero of these shifts is unsure by about that much, and those from the blank were mostly more negative than the measured ones.", "threshold_shift_of_all_cells_V": {"mean": -0.463, "standard_error": 0.065, "cells": 123, "mean_from_the_stack_with_no_layer": -0.201}, "r2SCAN": {"vacuum_step_hafnia_less_silica_eV": -1.234, "slab_gap_eV": 1.187, "highest_filled_state_shares": {"O": 0.95, "Si": 0.0, "Hf": 0.05, "Ce": 0.0, "Ga": 0.0}, "lowest_empty_state_shares": {"O": 0.04, "Si": 0.0, "Hf": 0.0, "Ce": 0.96, "Ga": 0.0}, "threshold_shift_V": -0.032, "largest_force_left_eV_per_angstrom": 0.081, "dopants": {"Ce": {"effective_coordination_number": 4.71, "oxygen_bond_angstrom": 2.22, "share_of_its_oxygens_on_Si": 0.44, "share_of_its_oxygens_on_Hf": 0.52}, "Ga": {"effective_coordination_number": 3.88, "oxygen_bond_angstrom": 1.845, "share_of_its_oxygens_on_Si": 0.57, "share_of_its_oxygens_on_Hf": 0.14}}, "Si_O_Si_bridges": 39, "oxygens_on_one_Si": 18, "O_O_bonds": 0}, "structure_from_the_learned_potentials": {"cell_angstrom": [10.5, 10.5, 29.0], "elements": "O O Si O O O O O O Si Si O Si Si Si O O O Si O O O Si O O O Si Si O O Si O O O Si O Si O O Si O O O O O Si O Si O Si Si O O Si Si Si O O O O O Si O O O O Si Si O O O O Hf O O Hf Hf O O Hf O O O Hf O O O O O O O O O Hf O O O Hf Hf O O Hf O Hf O O Hf O Hf O Hf O O O Hf O Hf Hf O O O O O Hf Hf O Hf Hf Hf Hf O O O O O O Hf O O O O Hf O O Ce O O O Ce O O Ga O O Ce O O Ce O O O O Ce Ce Ga O O", "tags": "01111011100000101111101111100001011011100010001001100011011011101101010121122121111122211211222211222111122221212111122222112112111111221122222211111111111111111111111", "positions_angstrom": [[4.499, 5.243, 7.836], [2.211, 2.946, 9.267], [8.595, 5.388, 17.028], [8.11, 6.397, 15.873], [0.29, 0.892, 18.284], [5.368, 9.921, 7.666], [1.021, 7.403, 14.476], [9.83, 10.01, 10.442], [9.773, 7.227, 10.007], [0.792, 3.009, 8.487], [7.914, 2.068, 6.212], [8.447, 5.785, 8.346], [2.76, 0.124, 5.472], [0.438, 2.083, 5.702], [8.48, 6.233, 9.936], [2.792, 8.955, 5.059], [2.07, 3.207, 11.894], [7.306, 7.179, 10.493], [3.798, 5.381, 15.599], [8.516, 4.985, 10.998], [0.274, 8.154, 12.247], [0.823, 3.657, 5.317], [5.856, 7.858, 10.729], [6.218, 1.465, 9.568], [5.078, 7.641, 12.142], [6.943, 2.905, 11.554], [2.486, 9.821, 10.503], [3.788, 9.513, 7.86], [1.086, 4.467, 7.768], [6.609, 2.054, 5.207], [2.963, 7.455, 5.89], [5.917, 4.344, 9.709], [4.731, 3.863, 5.582], [6.455, 5.138, 12.864], [4.706, 5.43, 9.406], [4.02, 1.155, 5.054], [2.971, 3.423, 10.598], [4.165, 6.783, 14.715], [10.263, 1.537, 12.096], [8.201, 5.135, 6.889], [9.337, 1.757, 5.459], [6.716, 5.608, 6.32], [1.611, 0.668, 10.387], [8.079, 3.522, 6.917], [2.84, 0.066, 7.091], [6.01, 0.874, 8.082], [3.453, 4.97, 10.319], [5.057, 2.26, 5.74], [9.622, 5.495, 6.119], [0.037, 1.034, 10.598], [5.856, 2.836, 10.367], [3.342, 8.028, 7.367], [1.396, 0.926, 5.012], [5.08, 5.308, 6.307], [0.195, 6.775, 13.211], [7.632, 4.255, 12.201], [7.493, 1.018, 7.403], [3.108, 9.75, 11.998], [4.331, 2.563, 10.819], [1.676, 6.366, 5.906], [4.987, 7.011, 9.631], [8.284, 7.374, 14.583], [10.226, 2.314, 9.564], [4.261, 6.503, 5.509], [3.667, 9.759, 9.436], [8.533, 3.614, 13.4], [0.707, 5.04, 6.256], [10.497, 8.51, 10.651], [0.707, 1.94, 7.284], [1.509, 8.589, 10.084], [5.08, 1.998, 7.353], [2.048, 1.101, 14.234], [9.087, 4.881, 22.449], [5.549, 10.466, 20.363], [5.763, 5.173, 20.405], [3.836, 2.294, 23.554], [7.336, 2.295, 23.556], [5.906, 7.648, 19.92], [5.585, 6.244, 23.93], [0.175, 5.892, 19.715], [4.175, 4.765, 18.607], [8.48, 1.335, 16.755], [9.12, 10.253, 20.399], [10.28, 2.432, 17.051], [0.332, 9.018, 22.173], [9.088, 3.439, 23.978], [3.835, 9.017, 22.17], [9.022, 2.281, 19.777], [9.005, 5.021, 20.401], [3.84, 6.295, 21.971], [2.455, 2.486, 19.742], [0.713, 5.322, 12.846], [7.33, 9.016, 22.172], [9.08, 10.13, 22.456], [7.334, 6.297, 21.971], [9.081, 0.995, 23.929], [7.358, 0.512, 14.446], [2.433, 3.836, 18.122], [5.583, 10.133, 22.459], [7.34, 3.767, 22.163], [2.085, 3.436, 23.972], [0.046, 9.235, 19.385], [10.025, 2.174, 14.996], [7.53, 1.039, 19.852], [9.213, 7.53, 19.831], [0.336, 6.298, 21.97], [5.588, 4.883, 22.448], [5.584, 0.998, 23.935], [0.332, 7.54, 23.559], [6.018, 2.35, 19.241], [3.834, 7.541, 23.559], [4.036, 2.587, 17.551], [9.08, 8.685, 23.984], [7.371, 5.321, 18.134], [0.496, 1.799, 20.011], [1.184, 7.561, 19.035], [7.486, 6.401, 19.953], [0.334, 2.294, 23.553], [2.083, 6.241, 23.926], [3.838, 3.765, 22.161], [2.084, 0.995, 23.926], [0.332, 1.046, 21.97], [3.955, 0.048, 18.298], [5.295, 9.118, 18.652], [7.33, 7.541, 23.56], [2.527, 5.603, 16.628], [7.908, 2.347, 14.972], [2.083, 10.128, 22.454], [4.108, 6.304, 19.834], [5.772, 3.814, 17.684], [7.227, 10.07, 18.449], [5.211, 5.192, 16.329], [2.132, 5.301, 20.169], [0.439, 3.711, 18.701], [3.842, 1.046, 21.972], [2.084, 8.684, 23.982], [4.191, 1.421, 19.594], [2.551, 8.868, 16.04], [7.331, 1.047, 21.973], [0.336, 3.766, 22.159], [5.581, 8.688, 23.988], [2.088, 4.88, 22.448], [9.084, 6.243, 23.928], [5.586, 3.441, 23.974], [7.962, 9.83, 16.396], [8.795, 3.887, 16.5], [5.824, 8.78, 16.699], [4.285, 9.751, 14.428], [1.076, 7.505, 16.766], [9.985, 5.949, 17.67], [6.18, 2.751, 15.987], [5.633, 6.59, 13.487], [6.084, 9.459, 10.824], [1.581, 10.328, 20.291], [1.962, 9.614, 13.887], [6.809, 7.868, 14.149], [3.869, 7.671, 18.427], [5.602, 10.256, 12.808], [10.122, 9.002, 17.445], [9.086, 6.593, 13.438], [9.142, 8.663, 15.022], [1.663, 2.873, 16.506], [3.883, 2.055, 15.219], [0.559, 3.142, 13.325], [4.34, 8.436, 15.74], [4.963, 1.637, 13.488], [3.494, 4.118, 14.632]]}, "structure_after_r2SCAN": {"cell_angstrom": [10.5, 10.5, 29.0], "elements": "O O Si O O O O O O Si Si O Si Si Si O O O Si O O O Si O O O Si Si O O Si O O O Si O Si O O Si O O O O O Si O Si O Si Si O O Si Si Si O O O O O Si O O O O Si Si O O O O Hf O O Hf Hf O O Hf O O O Hf O O O O O O O O O Hf O O O Hf Hf O O Hf O Hf O O Hf O Hf O Hf O O O Hf O Hf Hf O O O O O Hf Hf O Hf Hf Hf Hf O O O O O O Hf O O O O Hf O O Ce O O O Ce O O Ga O O Ce O O Ce O O O O Ce Ce Ga O O", "tags": "01111011100000101111101111100001011011100010001001100011011011101101010121122121111122211211222211222111122221212111122222112112111111221122222211111111111111111111111", "positions_angstrom": [[4.499, 5.243, 7.836], [2.208, 2.92, 9.269], [8.587, 5.474, 17.047], [8.182, 6.499, 15.871], [0.281, 0.934, 18.313], [5.368, 9.921, 7.666], [0.965, 7.451, 14.477], [9.796, 10.016, 10.431], [9.736, 7.225, 10.03], [0.792, 3.009, 8.487], [7.914, 2.068, 6.212], [8.447, 5.785, 8.346], [2.76, 0.124, 5.472], [0.438, 2.083, 5.702], [8.445, 6.227, 9.938], [2.792, 8.955, 5.059], [2.048, 3.217, 11.902], [7.267, 7.171, 10.494], [3.741, 5.417, 15.619], [8.47, 4.978, 11.005], [0.29, 8.185, 12.22], [0.823, 3.657, 5.317], [5.815, 7.839, 10.741], [6.202, 1.469, 9.571], [5.027, 7.614, 12.141], [6.901, 2.896, 11.581], [2.452, 9.816, 10.483], [3.788, 9.513, 7.86], [1.086, 4.467, 7.768], [6.609, 2.054, 5.207], [2.963, 7.455, 5.89], [5.889, 4.34, 9.726], [4.731, 3.863, 5.582], [6.402, 5.132, 12.88], [4.68, 5.427, 9.406], [4.02, 1.155, 5.054], [2.953, 3.417, 10.602], [4.106, 6.804, 14.731], [10.207, 1.554, 12.085], [8.201, 5.135, 6.889], [9.337, 1.757, 5.459], [6.716, 5.608, 6.32], [1.576, 0.665, 10.416], [8.079, 3.522, 6.917], [2.84, 0.066, 7.091], [6.01, 0.874, 8.082], [3.425, 4.962, 10.315], [5.057, 2.26, 5.74], [9.622, 5.495, 6.119], [0.002, 1.041, 10.592], [5.829, 2.832, 10.376], [3.342, 8.028, 7.367], [1.396, 0.926, 5.012], [5.08, 5.308, 6.307], [0.161, 6.827, 13.192], [7.583, 4.259, 12.212], [7.493, 1.018, 7.403], [3.063, 9.73, 11.982], [4.308, 2.55, 10.836], [1.676, 6.366, 5.906], [4.949, 7.011, 9.633], [8.259, 7.448, 14.548], [10.213, 2.326, 9.559], [4.261, 6.503, 5.509], [3.647, 9.774, 9.435], [8.498, 3.641, 13.416], [0.707, 5.04, 6.256], [10.473, 8.521, 10.625], [0.707, 1.94, 7.284], [1.472, 8.599, 10.028], [5.08, 1.998, 7.353], [2.043, 1.098, 14.304], [9.091, 5.009, 22.472], [5.536, 10.556, 20.379], [5.774, 5.282, 20.411], [3.839, 2.422, 23.578], [7.339, 2.423, 23.58], [5.898, 7.764, 19.947], [5.588, 6.371, 23.953], [0.168, 6.016, 19.752], [4.157, 4.868, 18.636], [8.473, 1.39, 16.777], [9.14, 10.386, 20.41], [10.258, 2.496, 17.092], [0.335, 9.146, 22.196], [9.092, 3.567, 24.002], [3.839, 9.145, 22.193], [8.995, 2.38, 19.7], [9.0, 5.144, 20.419], [3.843, 6.423, 21.994], [2.433, 2.566, 19.78], [0.673, 5.367, 12.855], [7.333, 9.144, 22.195], [9.084, 10.258, 22.48], [7.337, 6.425, 21.994], [9.084, 1.123, 23.952], [7.307, 0.57, 14.491], [2.419, 3.914, 18.171], [5.587, 10.261, 22.482], [7.344, 3.895, 22.186], [2.088, 3.564, 23.996], [0.045, 9.361, 19.363], [10.001, 2.25, 15.035], [7.518, 1.134, 19.867], [9.214, 7.655, 19.834], [0.339, 6.425, 21.993], [5.592, 5.011, 22.471], [5.588, 1.126, 23.959], [0.336, 7.668, 23.582], [5.992, 2.436, 19.277], [3.838, 7.669, 23.582], [4.026, 2.694, 17.591], [9.083, 8.813, 24.007], [7.349, 5.447, 18.13], [0.472, 1.882, 20.034], [1.17, 7.674, 18.997], [7.478, 6.519, 19.978], [0.337, 2.422, 23.576], [2.087, 6.369, 23.949], [3.841, 3.893, 22.184], [2.087, 1.122, 23.949], [0.335, 1.174, 21.993], [3.953, 0.155, 18.304], [5.276, 9.214, 18.665], [7.334, 7.669, 23.584], [2.473, 5.654, 16.648], [7.878, 2.403, 15.025], [2.087, 10.256, 22.477], [4.106, 6.409, 19.852], [5.761, 3.912, 17.745], [7.212, 10.155, 18.457], [5.156, 5.219, 16.337], [2.126, 5.422, 20.187], [0.43, 3.778, 18.729], [3.845, 1.174, 21.995], [2.087, 8.812, 24.005], [4.169, 1.498, 19.638], [2.519, 8.919, 16.034], [7.335, 1.175, 21.996], [0.339, 3.894, 22.182], [5.584, 8.816, 24.011], [2.091, 5.008, 22.471], [9.088, 6.371, 23.951], [5.59, 3.569, 23.997], [7.963, 9.871, 16.42], [8.777, 3.966, 16.529], [5.793, 8.869, 16.699], [4.255, 9.664, 14.37], [1.021, 7.551, 16.769], [9.974, 6.018, 17.708], [6.164, 2.81, 16.049], [5.582, 6.593, 13.5], [6.047, 9.444, 10.863], [1.582, 10.426, 20.314], [1.973, 9.626, 13.875], [6.755, 7.878, 14.154], [3.873, 7.759, 18.423], [5.637, 10.293, 12.836], [10.072, 9.069, 17.416], [9.043, 6.669, 13.389], [9.085, 8.773, 14.935], [1.661, 2.898, 16.568], [3.848, 2.111, 15.313], [0.502, 3.17, 13.303], [4.307, 8.443, 15.768], [4.918, 1.616, 13.571], [3.422, 4.137, 14.678]]}, "run_times": ["melt and quench of 2 cells with the learned potential PET-MAD, 64 runs (167 atoms): 2,063 to 5,001 s each on 4 vCPUs (AMD EPYC, Intel Xeon).", "r²SCAN relaxation, 128 runs (167 atoms): 434 to 13,799 s each on 16 vCPUs (AMD EPYC, Intel Xeon).", "HSE06 single point, 4 runs (167 atoms): 563 to 1,136 s each on 16 vCPUs (AMD EPYC, Intel Xeon)."]}